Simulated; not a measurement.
{"formula": "EuMgGe", "space_group": "Pnma", "property": "magnetic ground state among collinear orders", "method": {"name": "r²SCAN", "program": "dft", "known_error": "On compounds whose moments are Eu's in our tests, it told rightly whether a magnet has a net moment or is an antiferromagnet in 40 of 65, gave a net moment to 25 of the 51 antiferromagnets, and gave moments to all 6 that have no magnetic order. Its competing phases and elements may have used one too. Put on one zero, their energies agreed within 0.13 meV per atom in nine of ten, but about one magnetic run in fifty ended in another state."}, "notes": ["The moments are spins alone, and a site's is that within a sphere whose radius is about 0.4 of its atom's shortest bond.", "The polarisation is averaged over about 0.1 eV.", "Eu's filled 4f levels lie too high, and can add states of one spin at the Fermi level, so the polarisation may be far too large.", "r²SCAN puts Eu's filled 4f levels too high, which narrows the gap of a compound of divalent Eu or closes it, and its volume can be 5% too small.", "r²SCAN can choose the wrong magnetic order in a metal."], "caution": "Some of these results are doubtful; see the notes after them.", "structure": {"cell": {"a": 7.615, "b": 4.504, "c": 8.496}, "sites": [["Eu", "4c", 0.018, 0.25, 0.1819], ["Mg", "4c", 0.1441, 0.25, 0.5631], ["Ge", "4c", 0.2748, 0.25, 0.8877]], "relaxed_in": "r²SCAN", "starting_structure": "a calculated one from the Materials Project"}, "values": {"magnetic_order": "ferromagnetic", "kind_of_order_is_decided_in_this_method": true, "net_moment_μB_per_formula_unit": 7.0, "magnetisation_T": 1.12, "site_moments_μB": {"Eu": 6.84, "Ge": -0.1}, "spin_polarisation_at_fermi_level_percent": 100, "whole_band_gap_of_the_insulating_spin_eV": 0.44, "list_of_orders": [{"order": "parallel spins", "energy_meV_per_magnetic_atom": 0}, {"order": "spins opposed in none of the Eu–Eu pairs at 3.83 Å, half at 3.98 Å and none at 5.86 Å", "energy_meV_per_magnetic_atom": 13.6}, {"order": "spins opposed in 1/4 of the Eu–Eu pairs at 3.83 Å, none at 3.98 Å and 1/4 at 5.86 Å", "energy_meV_per_magnetic_atom": 18.4}, {"order": "spins opposed in none of the Eu–Eu pairs at 3.83 Å, half at 3.98 Å and all at 5.86 Å", "energy_meV_per_magnetic_atom": 21}, {"order": "spins opposed in all of the Eu–Eu pairs at 3.83 Å, none at 3.98 Å and all at 5.86 Å", "energy_meV_per_magnetic_atom": 31}]}, "ground_state": {"method": "r²SCAN", "program": "dft", "energy_above_hull_meV_per_atom": 0}, "notes_on_the_results": {"notes": ["By their coarse meshes of k-points, the list's energies can be several meV off.", "This is the lowest state found from 11 collinear starts. The list's distances and energies, per Eu, are from rougher runs with fewer k-points, on the structure relaxed from parallel spins. With the two compared states relaxed and with the full k-points, the best other state of short period lies 19.4 meV per Eu higher. An order that turns over less often, as with two layers up and two down, lies closer to parallel spins, at +12.9 meV per Eu with the full k-points, but isn't counted as the best other state. The list leaves out further states, from +28 up.", "It is a half-metal, with its gap in the minority spin."]}}